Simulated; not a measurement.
{"formula": "K3Ta2AsS11", "space_group": "Cc", "property": "relaxed structure and ground state", "method": {"name": "PBE", "program": "dft", "in_general": "The crystal is relaxed with density functional theory in a plane-wave PAW code, using PBE, a GGA functional, with spin. DFT starts from a learned potential's guess (PET-MAD or PET-OMat) where that lies near the starting structure, and from the starting structure too where the guess goes far. A few collinear magnetic orders are tried wherever a moment survives, and the relaxation keeps the starting symmetry unless such an order lowers it. All this is at 0 K, for perfectly ordered crystals, without zero-point energy, spin–orbit coupling, a Hubbard U or long-range dispersion forces."}, "structure": {"cell": {"a": 14.61, "b": 13.006, "c": 9.72, "beta": 98.91}, "sites": [["K", "4a", 0, 0.0665, 0], ["K", "4a", 0.1255, 0.4077, 0.7586], ["K", "4a", 0.2459, 0.0671, 0.6496], ["Ta", "4a", 0.2014, 0.2301, 0.2789], ["Ta", "4a", 0.3916, 0.2934, 0.1009], ["As", "4a", 0.4631, 0.1519, 0.8384], ["S", "4a", 0.0375, 0.1638, 0.6881], ["S", "4a", 0.1026, 0.2983, 0.0716], ["S", "4a", 0.1182, 0.3485, 0.4216], ["S", "4a", 0.1359, 0.0818, 0.3306], ["S", "4a", 0.2123, 0.2041, 0.029], ["S", "4a", 0.3041, 0.4529, 0.0396], ["S", "4a", 0.3071, 0.4044, 0.2446], ["S", "4a", 0.3283, 0.2546, 0.478], ["S", "4a", 0.3681, 0.1721, 0.3115], ["S", "4a", 0.4038, 0.3108, 0.8495], ["S", "4a", 0.41, 0.1048, 0.0408]], "relaxed_in": "PBE", "starting_structure": "a measured one from the Crystallography Open Database", "before_relaxation": {"space_group": "Cc", "cell": {"a": 14.257, "b": 12.415, "c": 9.451, "beta": 100.12}, "sites": [["K", "4a", 0, 0.0671, 0], ["K", "4a", 0.1236, 0.4172, 0.7559], ["K", "4a", 0.2477, 0.0752, 0.6657], ["Ta", "4a", 0.2015, 0.2287, 0.2781], ["Ta", "4a", 0.3895, 0.2894, 0.094], ["As", "4a", 0.4659, 0.1484, 0.8279], ["S", "4a", 0.0386, 0.1686, 0.6828], ["S", "4a", 0.0967, 0.3052, 0.0686], ["S", "4a", 0.1202, 0.3489, 0.4289], ["S", "4a", 0.1321, 0.0787, 0.3321], ["S", "4a", 0.2045, 0.2043, 0.0201], ["S", "4a", 0.3028, 0.4581, 0.035], ["S", "4a", 0.3089, 0.4073, 0.2439], ["S", "4a", 0.336, 0.2475, 0.4804], ["S", "4a", 0.3691, 0.1612, 0.3073], ["S", "4a", 0.3999, 0.3108, 0.8359], ["S", "4a", 0.4057, 0.0947, 0.0237]]}}, "values": {"volume_Å3_per_atom": 26.84, "density_g_per_cm3": 3.3, "formation_energy_eV_per_atom": -0.848, "band_gap_eV": 1.85, "least_direct_gap_eV": 1.92, "magnetic_order": "none"}, "measured": ["Measured at 100 K: a = 14.257 Å, b = 12.415 Å, c = 9.451 Å and β = 100.12° (Bera et al., Journal of the American Chemical Society, 2008; COD 4101693). The relaxed volume is 10.8% larger. In the measured cell, the relaxed fractional coordinates put every atom within 0.21 Å of its measured place. One K atom's nearest As in the measured crystal lies at 3.78 Å, and in the relaxed one those two lie 4.11 Å apart. Either the calculation or the measurement may be at fault, since published coordinates are often much less sure than the cell."], "notes_on_the_results": {"notes": ["Relaxed K₃Ta₂AsS₁₁: space group Cc, 34 atoms in the primitive cell, 26.84 Å³ per atom, 3.30 g/cm³", "Neighbours: K1 has 10 S at 3.30 to 3.81 Å [2 more S at 4.19 Å]. K2 has 10 S at 3.35 to 4.04 Å and 1 As at 4.11 Å [2 more S at 4.22 Å]. K3 has 7 S at 3.21 to 3.80 Å and 1 As at 3.58 Å [4 more S at 4.19 to 4.21 Å]. Ta1 has 7 S at 2.24 to 2.79 Å [distorted TaS₇ pentagonal bipyramid]. Ta2 has 7 S at 2.24 to 2.85 Å [distorted TaS₇ pentagonal bipyramid]. As has 3 S (1 at 2.25, 1 at 2.29 and 1 at 2.31 Å) and 2 K at 3.58 and 4.11 Å. S1 and S4 have 1 Ta at 2.24 Å and 4 K at 3.21 to 3.51 Å. S2, S6 and S8 have 1 S at 2.08 to 2.11 Å, 1 Ta at 2.46 to 2.48 Å (S–S–Ta 65 to 66°) and 2 K at 3.29 to 3.52 Å. S3 and S11 have 1 As at 2.29 to 2.31 Å, 1 Ta at 2.51 to 2.55 Å (As–S–Ta 90 to 110°) and 2 K at 3.35 to 3.56 Å. S5 has 1 S at 2.11 Å, 2 Ta at 2.48 and 2.85 Å and 3 K (1 at 3.55, 1 at 3.73 and 1 at 3.81 Å). S7 has 1 S at 2.08 Å, 2 Ta at 2.47 and 2.79 Å and 2 K at 3.48 and 3.62 Å. S9 has 1 S at 2.10 Å, 2 Ta at 2.52 and 2.65 Å and 2 K at 3.80 and 4.01 Å. S10 has 1 As at 2.25 Å, 1 Ta at 2.49 Å (As–S–Ta 93°) and 1 K at 3.81 Å. The shortest Ta–Ta distance is 3.59 Å.", "Formation energy: −0.848 eV per atom, from bcc K (space group Im-3m), bcc Ta (space group Im-3m), grey As (space group R-3m) and orthorhombic S₈ (space group Fddd).", "Magnetism: no moments survive from a start with parallel spins.", "Band gap (PBE): 1.85 eV, indirect, from the zone-boundary point k = (1, 0, 0) to a point near k = (0.87, 0, −0.57). At their nearest, the two edges' k-points lie 0.28 Å⁻¹ apart. The least direct gap is 1.92 eV, at a point near k = (0.2, 0.8, −0.37). Here k is in the reciprocal axes of the conventional cell."]}, "run_times": {"this_calculation": ["The learned potential PET-MAD, first guess at the structure, which DFT may not use (34 atoms): 16 s on 4 vCPUs (AMD EPYC).", "PBE single point (34 atoms, 12 k-points, spin-polarised): 31 s on 4 vCPUs (AMD EPYC).", "PBE single point (34 atoms, 48 k-points): 18 s on 16 vCPUs (Intel Xeon).", "PBE relaxation (34 atoms, 12 k-points, 9 steps): 28 s on 16 vCPUs (Intel Xeon).", "PBE single point with band energies, 3 runs (34 atoms, 12 k-points): from 55 s (bands at 45 k-points) to 74 s (bands at 54 k-points) on 16 vCPUs (Intel Xeon), summing to 3.2 min.", "Together these used 67 vCPU-minutes."]}}